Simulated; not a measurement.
{"formula": "BaSe3", "space_group": "Cmcm", "property": "effective masses", "method": {"name": "r²SCAN+rVV10 without spin–orbit coupling or phonons, as the bare bands' conductivity masses, averaged over each edge's carriers at 300 K", "program": "The DFT code and BoltzTraP2 26.3.1"}, "notes": ["A carrier's mass is the harmonic mean over directions.", "The distance to the next band is the least at one k-point, among the states within 0.1 eV of the edge.", "Coordinates of k are in the reciprocal axes of the conventional cell."], "caution": "Some of these results are doubtful; see the notes after them.", "values": {"electron_mass_mₑ": 0.24, "electron_masses_by_direction_mₑ": {"along c": 0.15, "along a": 0.31, "along b": 0.4}, "electron_density_of_states_mass_mₑ": 0.25, "effective_density_of_conduction_states_at_300_K_per_cm3": 3.1e+18, "conduction_bottom_at": "zone-boundary point k = (0, 1, 0)", "distance_to_the_next_conduction_band_eV": 0.7, "hole_mass_mₑ": 0.4, "hole_masses_by_direction_mₑ": {"along c": 0.18, "along a": 0.78, "along b": 1.4}, "hole_density_of_states_mass_mₑ": 0.53, "effective_density_of_valence_states_at_300_K_per_cm3": 9.7e+18, "valence_top_at": "zone-boundary point k = (0, 1, 0)", "distance_to_the_next_valence_band_eV": 1.06}, "structure": {"cell": {"a": 8.338, "b": 10.664, "c": 5.956}, "sites": [["Ba", "4c", 0, 0.1476, 0.25], ["Se", "4c", 0, 0.7253, 0.25], ["Se", "8g", 0.2143, 0.8708, 0.25]], "relaxed_in": "r²SCAN+rVV10", "starting_structure": "a calculated one from the Alexandria database"}, "ground_state": {"method": "r²SCAN+rVV10", "program": "dft", "energy_above_hull_meV_per_atom": 88, "magnetic_order": "none"}, "notes_on_the_results": {"notes": ["The gap of these bands, 0.27 eV, is well under HSE06's with spin–orbit coupling, 0.91, so a light band's mass is probably too light.", "The remaining notes are on the crystal's structure and ground state.", "The crystal lies 88 meV per atom above another structure of this formula, a measured one (COD 7221478) in space group P-42_1m.", "In r²SCAN+rVV10, a gap as narrow as this crystal's is often half the real one, or less."], "on_the_method": {"known_error": "These bands' gap is far from HSE06's, which our tests don't cover, and a light band's mass can then be off by a factor of two or more."}}, "run_times": {"this_property": ["r²SCAN+rVV10 single point with band energies (8 atoms, 90 k-points, bands at 45 k-points): 11 s on 4 vCPUs (AMD EPYC).", "r²SCAN+rVV10 single point with band energies, 5 runs (8 atoms, 90 k-points): from 5 s (bands at 103 k-points) to 22 s (bands at 96 k-points) on 16 vCPUs, summing to 71 s.", "BoltzTraP2, band interpolation and Boltzmann transport (8 atoms, 2 bands, 307 irreducible k-points): 8 s on 4 vCPUs (AMD EPYC).", "Together these used 20 vCPU-minutes."]}}